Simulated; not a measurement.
{"formula": "CrCo5Al6", "space_group": "Cmmm", "property": "magnetocrystalline anisotropy and orbital moments", "method": {"name": "r²SCAN with spin–orbit coupling, in the projected form, by second variation, summed by tetrahedra", "program": "dft", "known_error": "On 20 ferromagnetic metals in our tests, given their measured structures and orders, it had the measured easy direction for 16 and the anisotropy constant within a factor of two for 10, but another order can reverse its sign. r²SCAN has no unique form for spins that can tilt. On 60 random magnets with small cells, in the DFT code but with smearing, older PAW data and coarser k-meshes, the spin–orbit part in its multicollinear form, which we trust less, differed from the projected form's by a median of 21%, and had the other sign for 6. In the projected form, second variation came within 10% of self-consistent runs for 56 of the 58 of those that had both."}, "notes": ["The anisotropy field is 2K/M, the magnetic hardness is √(K/μ₀M²), and the bound on the energy product is for a coercivity as large as that field.", "The anisotropy is for 0 K, and includes the dipolar energy. We haven't tested the orbital moments against measurements.", "An element's sites are numbered as they come in the structure.", "The remaining notes are on the crystal's structure and ground state.", "r²SCAN puts the magnetic metals Cr, Fe and Co too low in energy beside many of their compounds, so one that has been made can seem unstable, most of all where that element is among its competing phases.", "r²SCAN can give a metal moments that are too large, or that the real one lacks, and can choose the wrong order."], "structure": {"cell": {"a": 4.081, "b": 12.257, "c": 5.684}, "sites": [["Cr", "2a", 0, 0, 0], ["Co", "2d", 0, 0, 0.5], ["Co", "4i", 0, 0.3362, 0], ["Co", "4j", 0, 0.3339, 0.5], ["Al", "4l", 0, 0.5, 0.2632], ["Al", "8n", 0, 0.1716, 0.2551]], "relaxed_in": "r²SCAN", "starting_structure": "a calculated one from the Alexandria database"}, "values": {"anisotropy_constant_MJ_per_m3": 0.14, "anisotropy_energy_meV_per_magnetic_atom": 0.031, "easy_axis": "c", "hard_axis": "b", "direction_is_clear_of_the_k_point_error": true, "anisotropy_field_T": 1.1, "magnetic_hardness_parameter": 1.28, "bound_on_the_energy_product_kJ_per_m3": 22, "spin_magnetisation_T": 0.33, "orbital_moments_μB": {"spins along c": {"Cr": 0.001, "Co1": 0.021, "Co2": 0.021, "Co3": 0.027}, "spins along a": {"Cr": 0.004, "Co1": 0.009, "Co2": 0.02, "Co3": 0.027}}}, "ground_state": {"method": "r²SCAN", "program": "dft", "energy_above_hull_meV_per_atom": 34, "magnetic_order": "ferrimagnetic"}, "notes_on_the_results": {"notes": ["Spin–orbit coupling is added to the collinear state by second variation. In r²SCAN the spin moments within atomic spheres are Cr 2.81, Co1 0.59, Co2 −0.52, Co3 0.82 μB. The magnetic atoms are taken to be those of Cr, Co1 and Co3.", "The easiest direction is c. Spins along a cost 0.0314 meV per magnetic atom more, and along b, the hardest, 0.0500. The barrier between the first two is K = 0.142 MJ/m³, to within about 0.009 from the k-points and how they are summed.", "In meV per magnetic atom, the energy along a less that along c is made of +0.0269 from spin–orbit coupling in second variation with smearing, +0.0020 from removing the smearing and +0.0026 from the dipolar fields between the atoms (without a sample's shape). Half the change in each element's spin–orbit energy is Cr −0.0154, Co +0.0408, Al +0.0016. That splits what two elements cause together equally between them, and would add up to the first part if second order were exact.", "Orbital moments are means over a site's atoms, projected on orthogonalised (Löwdin) atomic orbitals, in second variation, and positive where parallel to the atom's spin.", "The dipolar part is summed over the spin density of the run without spin–orbit coupling. It leaves out each atom's field on itself, taking an atom to be all the points that lie nearest to it. With touching spheres as the atoms, it would be +0.0023 meV per magnetic atom, in place of +0.0026.", "In its projected form, r²SCAN sees the spin density only along the direction that is being tested, so a tilt of the spins away from that direction has no exchange field.", "The finest k-mesh has 2,592 points. The directions' energies are summed on it by tetrahedra, which have no smearing but converge more slowly with the k-mesh. The density, the spin and orbital moments and the elements' shares have a Gaussian smearing of 0.1 eV. The PAW data and the cutoff, of 561 eV, are the defaults of the DFT code."]}, "run_times": {"this_property": ["r²SCAN single point (12 atoms, 324 k-points, spin-polarised): 97 s on 4 vCPUs (Intel Xeon).", "NumPy and SciPy, dipolar sum over the spin density: 15 s on 4 vCPUs (Intel Xeon).", "r²SCAN single point with force-theorem magnetic anisotropy, continued from the converged state (12 atoms, 324 k-points, 2,592-point k-mesh for the non-self-consistent bands, spin-polarised): 15 min on 4 vCPUs (Intel Xeon).", "Together these used 69 vCPU-minutes."]}}